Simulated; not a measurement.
{"formula": "Sr3VO6", "space_group": "Cmc2_1", "property": "surface energy and band edges", "of": {"face": "(1 1 0)", "terminations": ["O, with Sr at 0.18 Å and O at 0.41 Å beneath it as cut", "O, with Sr at 0.14 Å and O at 0.41 Å beneath it as cut"]}, "method": {"name": "r²SCAN on a slab, with HSE06 for the band edges that are marked so", "program": "dft", "known_error": "Magnets with a gap are untested, and on ten faces of other crystals ionisation energies were on average 0.8 eV too low in r²SCAN and 0.4 eV off in HSE06, and up to 1.7 and 1.1 too low."}, "notes": ["Those differ slightly, which adds to the error of any difference between the runs, and can by itself fail a check.", "The slab was started in the crystal's magnetic order, and no other was tried at the face.", "The band edges are the crystal's own, and leave out the face's states in the gap, which either side may hold.", "The moments are sizes, for each element's outermost atoms, however deep those lie. Each is within a sphere whose radius is about 0.4 of its atom's shortest bond, so a change in that bond at the face changes the value by that alone.", "The cut breaks 18.6 Sr–O (2.56 to 3.00 Å) bonds per nm², for the two new faces together.", "The slab's two sides differ, so its energy and stress are their means, and any pair of numbers is in the order of the terminations.", "The slab's atoms weren't shaken in DFT, so any distortion that orders the orbitals at the face may have been missed. In our tests with a U on six faces whose ions have a choice of orbitals, shaking lowered two surface energies, by 12 and 23%.", "The slab is bare and stoichiometric. A learned potential (PET-OMat) chose its cut and starting positions, from which r²SCAN relaxed it, with its middle held. A reconstruction may have been missed.", "The remaining notes are on the crystal's structure and ground state.", "Where the moments lie on non-metals, the gap in r²SCAN can be far narrower than a hybrid functional's.", "r²SCAN can choose the wrong magnetic order, or give one to a crystal that really has none."], "caution": "The crystal's structure or ground state is in some doubt; see the notes after the results.", "values": {"mean_surface_energy_J_per_m2": 0.62, "ionisation_energy_eV": [4.91, 4.5], "electron_affinity_eV": [3.52, 3.12], "ionisation_energy_hse06_eV": [5.24, 4.81], "electron_affinity_hse06_eV": [2.92, 2.49], "empty_surface_states_below_conduction_bottom_eV": 0.5, "mean_tensile_surface_stress_averaged_over_directions_N_per_m": 0.5, "outer_atoms_move_out_from_slab_middle_A": [{"O": -0.24}, {"O": -0.23}], "moment_within_spheres_of_topmost_atoms_μB": [{"O": 0.0}, {"O": 0.0}], "their_moment_within_spheres_in_the_crystal_μB": [{"O": 0.0}, {"O": 0.0}]}, "structure": {"cell": {"a": 9.893, "b": 12.388, "c": 5.439}, "sites": [["Sr", "4a", 0, 0.1039, 0], ["Sr", "8b", 0.1938, 0.3912, 0.0339], ["V", "4a", 0, 0.3047, 0.5765], ["O", "4a", 0, 0.2939, 0.2601], ["O", "4a", 0, 0.4353, 0.6798], ["O", "8b", 0.1382, 0.2445, 0.7071], ["O", "8b", 0.1626, 0.0091, 0.2682]], "relaxed_in": "r²SCAN", "starting_structure": "a calculated one from the Alexandria database", "slab": {"atoms": 120, "thickness_A": 23.2, "surface_cell": {"a": 9.59, "b": 9.64, "gamma": 68.9}}}, "ground_state": {"method": "r²SCAN", "program": "dft", "energy_above_hull_meV_per_atom": 79, "magnetic_order": "antiferromagnetic"}, "notes_on_the_results": {"notes": ["The remaining notes are on the crystal's structure and ground state.", "In its magnetic order, a distortion strains the crystal by up to 0.4% and shifts atoms by up to 0.08 Å, which is averaged out in the structure that is given."]}, "run_times": {"this_property": ["The learned potential PET-OMat, first guess at the structure, which DFT may not use (40 atoms): 12 s on 4 vCPUs (AMD EPYC).", "The learned potential PET-OMat, screening and relaxations of candidate slabs, 4 runs: from 2.9 min (at most 96 atoms, 1 face) to 11 min (at most 200 atoms, 7 faces) on 16 vCPUs (AMD EPYC), summing to 22 min.", "r²SCAN single point, with its SCF unconverged, 4 runs (200 atoms, 6 k-points, spin-polarised, cell with vacuum): 78 min to 3.0 h each on 32 vCPUs (AMD EPYC), summing to 8.2 h.", "r²SCAN single point, with its SCF unconverged (120 atoms, 6 k-points, spin-polarised, cell with vacuum): 48 min on 16 vCPUs (AMD EPYC).", "r²SCAN single point, out of memory, 2 runs (200 atoms, 6 k-points, spin-polarised, cell with vacuum): 4 to 5 s each on 32 vCPUs (AMD EPYC).", "r²SCAN single point, 12 runs (spin-polarised): from 43 s (40 atoms, 24 k-points) to 9.7 min (40 atoms, 330 k-points) on 16 vCPUs (AMD EPYC), summing to 35 min.", "r²SCAN single point (120 atoms, 30 k-points, spin-polarised, cell with vacuum): 8.9 min on 32 vCPUs (AMD EPYC).", "r²SCAN relaxation in a fixed cell, 2 runs (spin-polarised, cell with vacuum): 22 min (80 atoms, 4 k-points, 7 steps) and 65 min (120 atoms, 9 k-points, 5 steps) on 16 vCPUs (AMD EPYC).", "r²SCAN single point with band energies, 3 runs (spin-polarised): from 25 s (40 atoms, 16 k-points, bands at 1 k-point) to 8.4 min (120 atoms, 9 k-points, bands at 14 k-points, cell with vacuum) on 16 vCPUs (AMD EPYC), summing to 16 min.", "HSE06 single point with band energies (40 atoms, 16 k-points, bands at 1 k-point, spin-polarised): 2.3 min on 32 vCPUs (AMD EPYC).", "HSE06 single point (80 atoms, 4 k-points, spin-polarised, cell with vacuum): 2.6 h on 32 vCPUs (AMD EPYC).", "r²SCAN single point (120 atoms, 6 k-points, spin-polarised, cell with vacuum): 47 min on 32 vCPUs (AMD EPYC).", "r²SCAN relaxation in a fixed cell, 2 runs (spin-polarised, cell with vacuum, 6 steps): 2.0 min (80 atoms, 4 k-points) and 6.6 min (120 atoms, 9 k-points) on 16 vCPUs (AMD EPYC).", "HSE06 single point, unfinished (80 atoms, 4 k-points, spin-polarised, cell with vacuum): 5.0 h on 32 vCPUs (AMD EPYC).", "Together these used 595 vCPU-hours.", "These runs were for 4 cuts of its faces together."]}}